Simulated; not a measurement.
{"formula": "Sr3La4O9", "space_group": "R3", "property": "electric field gradients and quadrupole couplings", "method": {"name": "r²SCAN", "program": "dft", "known_error": "In our tests on 74 crystals, 83 quadrupole couplings of various elements lay typically 10% from the measured ones, and within 25% four times in five, though small ones can be far off."}, "notes": ["The gradients are for atoms at rest. Vzz is the tensor's principal value of largest size. A coupling is the size of eQVzz/h, for the isotope's tabulated quadrupole moment Q (Stone, IAEA, INDC(NDS)-0833, 2021). A site's number counts its element's sites in the structure's order.", "The remaining notes are on the crystal's structure and ground state.", "The gap in r²SCAN is typically 20 to 30% too narrow, by our tests."], "caution": "Some of these results are doubtful; see the notes after them.", "structure": {"cell": {"a": 6.197, "c": 26.864}, "sites": [["Sr", "3a", 0, 0, 0], ["Sr", "3a", 0, 0, 0.1804], ["Sr", "3a", 0, 0, 0.5676], ["La", "3a", 0, 0, 0.3085], ["La", "3a", 0, 0, 0.4365], ["La", "3a", 0, 0, 0.7412], ["La", "3a", 0, 0, 0.8727], ["O", "9b", 0.0002, 0.6186, 0.1522], ["O", "9b", 0.0206, 0.6443, 0.0376], ["O", "9b", 0.0496, 0.3376, 0.9239]], "relaxed_in": "r²SCAN", "starting_structure": "a calculated one from the Alexandria database"}, "values": {"sites": {"Sr1": {"Vzz_1e21_V_per_m2": 3.89, "asymmetry": 0.0, "isotope": "87Sr", "quadrupole_coupling_size_MHz": 28.7, "highest_NQR_line_MHz": 4.78}, "Sr2": {"Vzz_1e21_V_per_m2": 7.05, "asymmetry": 0.0, "isotope": "87Sr", "quadrupole_coupling_size_MHz": 52.0, "highest_NQR_line_MHz": 8.66}, "Sr3": {"Vzz_1e21_V_per_m2": 9.85, "asymmetry": 0.0, "isotope": "87Sr", "quadrupole_coupling_size_MHz": 72.7, "highest_NQR_line_MHz": 12.1}, "La1": {"Vzz_1e21_V_per_m2": -7.35, "asymmetry": 0.0, "Vzz_axis": "along c", "isotope": "139La", "quadrupole_coupling_size_MHz": 36.6, "highest_NQR_line_MHz": 7.84}, "La2": {"Vzz_1e21_V_per_m2": -13.2, "asymmetry": 0.0, "Vzz_axis": "along c", "isotope": "139La", "quadrupole_coupling_size_MHz": 65.9, "highest_NQR_line_MHz": 14.1}, "La3": {"Vzz_1e21_V_per_m2": 2.25, "asymmetry": 0.0, "Vzz_axis": "along c", "isotope": "139La", "quadrupole_coupling_size_MHz": 11.2, "highest_NQR_line_MHz": 2.4}, "La4": {"Vzz_1e21_V_per_m2": -0.078, "asymmetry": 0.0, "Vzz_axis": "along c", "isotope": "139La", "quadrupole_coupling_size_MHz": 0.388, "highest_NQR_line_MHz": 0.083}, "O1": {"Vzz_1e21_V_per_m2": -2.95, "asymmetry": 0.79, "isotope": "17O", "quadrupole_coupling_size_MHz": 1.83, "highest_NQR_line_MHz": 0.5}, "O2": {"Vzz_1e21_V_per_m2": -1.4, "asymmetry": 0.23, "isotope": "17O", "quadrupole_coupling_size_MHz": 0.868, "highest_NQR_line_MHz": 0.258}, "O3": {"Vzz_1e21_V_per_m2": -3.1, "asymmetry": 0.86, "isotope": "17O", "quadrupole_coupling_size_MHz": 1.92, "highest_NQR_line_MHz": 0.519}}}, "ground_state": {"method": "r²SCAN", "program": "dft", "energy_above_hull_meV_per_atom": 113, "magnetic_order": "none"}, "notes_on_the_results": {"notes": ["Where the asymmetry is near 1, Vzz's sign and axis say little.", "The remaining notes are on the crystal's structure and ground state.", "Another structure of this formula, one from the Materials Project in space group Cc, lies 74 meV per atom below the crystal."]}, "run_times": {"this_property": ["r²SCAN single point with electric field gradients (16 atoms, 196 k-points): 12 s on 16 vCPUs (AMD EPYC)."]}}